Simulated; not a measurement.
{"formula": "Ta2V4C3P3", "space_group": "C2/c", "property": "orbital make-up of the electronic states", "method": {"name": "r²SCAN, with Löwdin's projections of the states", "program": "our DFT code", "known_error": "In our tests on 61 crystals, our DFT code and VASP agreed within 0.05 eV on a centre and 1 point on a share nine times in ten, but another choice of orbitals often changes a share by 10 to 60% of itself, and typically moves a centre by 0.1 eV, or by 0.3 for an early metal's d and 0.7 for a metal's p."}, "notes": ["Our DFT code projects the states on free atoms' orbitals, made orthogonal by Löwdin's method, and our own script averages over energy, so counts and shares are approximate.", "A shell's centre is the mean energy of the middle 80% of its filled states, over all its element's atoms, and its marks are the means around their 10% and 90% points. Its count includes its share of the bonds, so a formally empty shell has one too.", "Energies are from the Fermi level, and states are counted down to −17 eV. A shell may have gaps between its marks, so its centre is a mean and needn't be a level. Weight in a distant band can pull a mark far out, and the centre too.", "Densities of states are of both spins, and are converged to about 5%, except beside narrow peaks and in dips. Those at the Fermi level are averaged over about 0.1 eV, so beside a steep edge they take in its tail.", "The rest of the states lies in shells that aren't named, such as most elements' outer s, or in no orbital, as between the atoms. Most metals' empty p shells aren't projected on, so their neighbours' counts and shares take in part of that weight.", "These states are calculated without spin–orbit coupling, which would split Ta 5d."], "values": {"filled_shells": {"Ta 5d": {"electrons_per_atom": 4.0, "centre_eV": null, "lower_mark_eV": null, "upper_mark_eV": -1.2}, "V 3d": {"electrons_per_atom": 3.9, "centre_eV": -3.08, "lower_mark_eV": -7.2, "upper_mark_eV": -0.5}, "C 2p": {"electrons_per_atom": 3.3, "centre_eV": -4.83, "lower_mark_eV": -6.7, "upper_mark_eV": -3.2}, "P 3p": {"electrons_per_atom": 3.7, "centre_eV": -4.51, "lower_mark_eV": -7.2, "upper_mark_eV": -1.9}}, "states_at_the_fermi_level_per_eV_per_atom": 0.43, "mean_states_per_eV_per_atom_in_ranges_from_the_fermi_level": {"−1.5 to 0 eV": 0.36, "−0.3 to 0 eV": 0.39, "0 to 0.3 eV": 0.48, "0 to 1.5 eV": 0.79}, "shares_at_the_fermi_level_percent": {"V 3d": 74, "Ta 5d": 12, "P 3p": 6, "C 2p": 4, "the rest": 4}, "states_at_the_fermi_level_per_eV_per_atom_of_its_element": {"Ta 5d": 0.31, "V 3d": 0.96, "C 2p": 0.075, "P 3p": 0.11}}, "structure": {"cell": {"a": 9.453, "b": 5.458, "c": 11.514, "beta": 105.85}, "sites": [["Ta", "8f", 0.0504, 0.0844, 0.8969], ["V", "8f", 0.1155, 0.4213, 0.0961], ["V", "8f", 0.2158, 0.4139, 0.4037], ["C", "4c", 0.25, 0.25, 0], ["C", "8f", 0.0846, 0.2538, 0.5], ["P", "4e", 0, 0.5619, 0.25], ["P", "8f", 0.1774, 0.0944, 0.2501]], "relaxed_in": "r²SCAN", "starting_structure": "a calculated one from the Open Quantum Materials Database"}, "ground_state": {"method": "r²SCAN", "program": "our DFT code", "energy_above_hull_meV_per_atom": 23, "magnetic_order": "none"}, "notes_on_the_results": {"notes": ["Part of Ta 5d lies far down, among the s bands, which pull its lower mark down to −10.4 eV, and can pull its centre too, which comes out at −4.49 eV, so neither is given as a value.", "Within 1.5 eV of the Fermi level the density of states, per eV and atom and averaged over about 0.1 eV, is highest (1.04) at +1.05 eV. Within 1.5 eV of the Fermi level it is lowest (0.21) at −0.85 eV."]}, "run_times": {"this_property": ["Our DFT code, r²SCAN single point with density of states (24 atoms, 256 k-points, 1,350-point k-mesh for the density of states): 2.0 min on 16 vCPUs (AMD EPYC)."]}}